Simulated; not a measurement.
{"fragment": "SiH3CH3", "formula": "SiCH6", "covered_by": "CO*, 4 in the cell, or 3.4 a nm²", "face": "CoSi(100)", "about": "Part of a network of reactions for the thermal atomic layer deposition of CoSi on itself. The slab was cut from the crystal at rev-vdW-DF2's lattice (a = 4.419 Å), and is 7.5 Å thick, with its lowest 50% of atoms held and Co and Si outermost. In rev-vdW-DF2 it had the lowest surface energy, by only 1 to 3%, of 29 endings of 6 low-index faces that aren't polar, each in its smallest cell, at chemical potentials midway between those of the film's equilibria with its two neighbouring solids. In rev-vdW-DF2's tests of this slab with Cl, CO and an adatom, a finer k-mesh than the energies' moved an energy of adsorption by up to 0.008 eV (0.5%), a wider cell (where the site was the same) by 0.005 eV (0.3%), and more held layers by 0.01 eV (0.7%), where the percentages are of those energies' mean size. The clean slab has no moment in rev-vdW-DF2, but r²SCAN+rVV10 has a magnetic state that is 20 meV an atom lower, which isn't used.", "method": "Plane-wave PAW DFT in our DFT code. rev-vdW-DF2 made the structures and vibrations, from starts that learned potentials proposed, and r²SCAN+rVV10, optB88-vdW and RPBE are single points on those structures. optB88-vdW is close kin to rev-vdW-DF2, so their agreement shows little. RPBE has no dispersion, so it binds large fragments too weakly, to the slab and to each other. A star marks what is adsorbed. Energies are electronic, with no zero-point energy unless they say so. PET-MAD ran with D3 dispersion. The slab is Co48Si48, with its lowest 48 atoms held, in a cell of 1.17 nm² by 25 Å, with a dipole correction. Its k-mesh is 2×2 shifted for structures and 3×3 for energies, which are extrapolated from a Gaussian smearing of 0.2 eV. Each energy had a search for lower electronic states. rev-vdW-DF2's also tested for a magnet, and the other methods have spin only where it found one. In a bond or a structure the slab's atoms are marked (s) and the layer's (l), and z is from the slab's highest atom under the layer alone. Atoms count as bonded within 1.22 times the sum of their covalent radii plus 0.1 Å, and hollows of different stacking aren't told apart. Wavenumbers are with the slab held still, so by the reduced mass the stretch of a bond to one of its atoms is too low, by up to about half where that atom is much the lighter. The layer is held still too, so the stretch of a heavy atom's bond to one of its light atoms can be several times too low. The layer's copies are spectators, and whatever the equation names is added to them. Every structure has that same count, which stay whole on the slab but are arranged anew, and its energy is taken against the layer alone, as its own search arranged it, which needn't be the lowest way. What is added can squeeze the spectators into the rest of a small cell, which can cost more than on a wide face at this coverage. Only a metal atom that is added, bare or in a complex, may bond to spectators, and not if one of its ligands is their like. Any other bond to one counts as another species, and so as another step. Whether such a layer would form, or last at a process's temperature, isn't tested here.", "the_layer_alone_in_rev-vdW-DF2": {"copies_by_their_bonds": {"C to 1 Co": 4}}, "known_errors": ["Against 9 binding energies of H, O and small molecules on Ru, Rh and Ir, derived from measurements, the mean absolute error was 0.33 eV (29% of the mean size) in rev-vdW-DF2, 0.49 (43%) in r²SCAN+rVV10, 0.33 (29%) in optB88-vdW and 0.29 (25%) in RPBE. In rev-vdW-DF2, all of them were too strong. RPBE's error is mostly that of NH₃ and two alkanes, which it binds too weakly or not at all. In rev-vdW-DF2, 7 differences between them of over 0.2 eV (0.61 on average) were 25% off, and 100% had the right sign. So rev-vdW-DF2 missed our pass mark (0.2 eV and 25%, with differences under 50% off and 85% right in sign). Trends between faces are barely tested. No measured case had a halogen, a precursor or a large ligand, or was on Mo or a compound.", "That check is of clean faces. Among spectators only two values were checked, water's binding among O on Ru and CO's barrier to burning among O on Rh (with 0.44 of a layer, against the measured 0.5), and the mean absolute error was 0.18 eV (20% of the mean size) in rev-vdW-DF2, 0.33 (37%) in r²SCAN+rVV10, 0.18 (21%) in optB88-vdW and 0.27 (30%) in RPBE. These are too few for a pass.", "A lower arrangement may exist. A fragment that is no step's reactant has seldom had such a start.", "Of 161 random states and tops on covered faces, a search twice as long from another seed found one lower by over 0.1 eV for 29 (18%), by 1.12 eV at most, and only a higher one for 25. It found one for 1 of the 2 that had none.", "In 14 random cases with no spin in the narrower cells, VASP's r²SCAN+rVV10 gave the saddles' heights over their two ends within 0.008 eV of this program's on average (1.0% of their mean size), and 0.04 eV at worst."], "search": "The learned potential PET-MAD relaxed 56 starts, and then 32 changes to the lowest. The starts brought the free molecule down onto the layer or into a hole in it, or took its poses from the clean face, so a lower form may lie behind a barrier. Some were set aside, as it broke up (3 starts). Another learned potential relaxed the lowest again. DFT relaxed 6 of the proposed structures.", "reaction": "SiH3CH3(g) → SiH3CH3*", "its_energy_eV": {"covered": {"rev-vdW-DF2": -1.41, "r²SCAN+rVV10": -1.69, "optB88-vdW": -1.33, "RPBE": -0.61, "range": "1.08 eV, 86% of their mean size (0.36 eV without RPBE)", "signs": "agree"}}, "entrance": "PET-MAD pressed the molecule through the layer onto the slab and lifted it off in several ways, and DFT relaxed only the highest point of the lowest one or two, with the height of its centre held and springs that keep its bonds from stretching far, which can raise it. A point whose layer then moved by over 0.8 Å is passed over, so the easiest way in may be lower. It lay 3.9 Å from the slab, and at -0.16 eV against the free molecule in rev-vdW-DF2. So no clear barrier over the gas was seen, but the potential may hide one further in. The layer moved by up to 0.3 Å in that relaxation, so a point further in may lie higher.", "in_rev-vdW-DF2": {"bonded": "Si to 1 Co and 1 Si; H to 1 Co; H to 1 Si", "bonds_to_the_slab_Å": {"Si5–Co(s)": [2.25], "Si5–Si(s)": [2.54], "H6–Co(s)": [1.52], "H7–Si(s)": [1.75]}, "own_bonds_Å": {"C1–H2": 1.1, "C1–H3": 1.1, "C1–H4": 1.1, "C1–Si5": 1.87, "Si5–H6": 1.81, "Si5–H7": 1.64, "Si5–H8": 1.5}, "bader_charge_e": -0.09, "bader_charges_e": {"C1": -0.72, "H2": 0.03, "H3": 0.04, "H4": 0.03, "Si5": 2.17, "H6": -0.3, "H7": -0.7, "H8": -0.63}, "work_function_eV": {"the_layer_alone": 5.53, "with_it": 5.15}, "wavenumbers_cm-1": "58 124 165 178 225 274 415 516 639 691 701 790 848 867 1163 1236 1395 1398 1479 1839 2130 2942 3014 3042", "to_the_nearest_spectators_Å": ["H7–C(l) 2.76", "H2–O(l) 3.48", "H7–C(l) 3.71"], "structure_Å": "C1 0.00 0.00 3.20; H2 -0.26 0.97 3.66; H3 0.14 -0.74 4.00; H4 0.95 0.13 2.66; Si5 -1.36 -0.49 2.02; H6 -1.59 1.18 1.34; H7 -0.94 -2.03 1.65; H8 -2.63 -0.87 2.72; Si(s) -0.60 -1.75 -0.04; Co(s) -1.60 0.47 0.00; C(l) 1.73 -2.76 1.73; O(l) 1.73 3.72 2.90; C(l) -1.44 -5.70 1.75"}, "notes": ["So that value says nothing of the layer's effect, and isn't given."], "run_times": ["a search for a fragment's layers with the learned potential PET-MAD (132 atoms): 5,881 s on 16 vCPUs (AMD EPYC).", "anneals by molecular dynamics, and relaxations with a learned potential, and not DFT (104 atoms): 109 s on one shared H100.", "relaxations with a learned potential, and not DFT, 2 runs (104 to 112 atoms): 1 to 5 s each on one shared H100.", "rev-vdW-DF2 relaxation of a slab in our DFT code, 10 runs (104 to 112 atoms): 105 to 616 s each on 16 vCPUs (AMD EPYC, Intel Xeon).", "rev-vdW-DF2 single point on a slab in our DFT code, with a search for lower electronic states, 6 runs (104 to 112 atoms): 33 to 1,164 s each on 16 vCPUs (AMD EPYC, Intel Xeon).", "a search for a fragment's poses with the learned potential PET-MAD (104 atoms): 585 s on 16 vCPUs (AMD EPYC).", "a search for a fragment's poses among spectators with the learned potential PET-MAD (112 atoms): 906 s on 16 vCPUs (AMD EPYC).", "r²SCAN+rVV10 single point on a slab in our DFT code, with a search for lower electronic states, 4 runs (104 to 112 atoms): 200 to 440 s each on 16 vCPUs (AMD EPYC, Intel Xeon).", "optB88-vdW single point on a slab in our DFT code, with a search for lower electronic states, 4 runs (104 to 112 atoms): 51 to 121 s each on 16 vCPUs (AMD EPYC, Intel Xeon).", "RPBE single point on a slab in our DFT code, with a search for lower electronic states, 4 runs (104 to 112 atoms): 55 to 226 s each on 16 vCPUs (AMD EPYC, Intel Xeon).", "rev-vdW-DF2 force constants of an adsorbate by finite differences in our DFT code, 2 runs (112 atoms): 453 to 514 s each on 16 vCPUs (AMD EPYC).", "rev-vdW-DF2 relaxation with a molecule's height held in our DFT code, with the learned potential PET-MAD choosing the steps, 2 runs (112 atoms): 177 to 335 s each on 16 vCPUs (Intel Xeon)."]}